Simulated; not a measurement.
{"formula": "RbBiMo2O8", "space_group": "P2_1/c", "property": "refractive index and optical absorption", "method": {"name": "r²SCAN by independent particles, moved to HSE06's gap, without excitons, local fields, phonons or spin–orbit coupling", "program": "dft", "known_error": "In our tests on 54 crystals with direct gaps over 1.2 eV, it missed the refractive index measured below the gap by 3% on average, while Abbe numbers were about a quarter too high, and absorption near the edge was often only half the measured."}, "notes": ["If p, d or f levels of Bi form a band edge, spin–orbit coupling mixes them, which can shrink the spread between polarisations.", "The onsets share the error of HSE06's gap. In our tests on 35 oxides of early transition metals to which it gave over 4 eV, HSE06's gap was always wider than the measured one, mostly an edge of absorption, by 1.0 eV on average.", "Coordinates of k are in the reciprocal axes of the conventional cell.", "The remaining notes are on the crystal's structure and ground state.", "With spin–orbit coupling a gap in r²SCAN is usually too narrow, so it needn't be nearer the real one than the gap without."], "caution": "Some of these results are doubtful; see the notes after them.", "values": {"refractive_index_at_long_wavelengths": 2.12, "electronic_permittivity": 4.51, "refractive_index_at_589_nm": 2.2, "refractive_index_at_589_nm_by_polarisation": {"along b": 2.15, "at 13° from a": 2.21, "at 15° from c": 2.23}, "birefringence_at_long_wavelengths": 0.062, "birefringence_at_589_nm": 0.08, "abbe_number": 21, "onset_of_direct_absorption_at_1_per_μm_eV": 4.06, "onset_above_band_gap_eV": 0.0, "onset_of_direct_absorption_at_10_per_μm_eV": 4.08, "direct_absorption_at_589_nm_per_μm": 0, "efficiency_of_an_ideal_solar_cell_0.5_μm_thick_by_direct_absorption_percent": 0.0}, "structure": {"cell": {"a": 11.7, "b": 12.078, "c": 5.275, "beta": 92.16}, "sites": [["Rb", "4e", 0.1194, 0.1256, 0.4837], ["Bi", "4e", 0.3796, 0.6225, 0.993], ["Mo", "4e", 0.1577, 0.6462, 0.499], ["Mo", "4e", 0.3852, 0.1135, 0.9784], ["O", "4e", 0.0626, 0.7256, 0.6716], ["O", "4e", 0.0806, 0.5526, 0.3182], ["O", "4e", 0.2323, 0.5631, 0.7392], ["O", "4e", 0.2767, 0.195, 0.0852], ["O", "4e", 0.2765, 0.7094, 0.317], ["O", "4e", 0.3223, 0.0261, 0.7386], ["O", "4e", 0.4497, 0.0387, 0.2453], ["O", "4e", 0.4944, 0.1974, 0.8474]], "relaxed_in": "r²SCAN", "starting_structure": "a calculated one from the Materials Project"}, "ground_state": {"method": "r²SCAN", "program": "dft", "energy_above_hull_meV_per_atom": 0, "magnetic_order": "none"}, "notes_on_the_results": {"notes": ["Every transition is moved up by 0.79 eV, which makes the least direct gap 4.06 eV, as in HSE06. That is also its band gap.", "The transition across r²SCAN's least direct gap, at a point near k = (0.02, 0, 0.43), is allowed: its Kane energy 2|p|²/m is 1.46 eV, as a mean over polarisations.", "Some polarisation reaches 1 per μm at 4.06 eV, and at 4.47 eV all of them do, a spread of 0.41 eV. The first polarisation lies perpendicular to the ab plane and the last along b, 90° apart.", "Up to 11 eV, the mean ε₂, smoothed by 0.1 eV, has peaks of 1.4 at 4.2 eV, 5.4 at 5.9 eV and 6.3 at 8.5 eV.", "Spin–orbit coupling, which is left out, narrows the least direct gap by 0.31 eV, and may move the onsets by as much.", "The remaining notes are on the crystal's structure and ground state.", "The ground state's band edges weren't searched for again with spin–orbit coupling, so its gap with that may be too wide.", "Without spin–orbit coupling, a wide gap in r²SCAN of an oxide of Bi is typically within about 10% of the measured edge of absorption."]}, "run_times": {"this_property": ["HSE06 single point with band energies (48 atoms, 8 k-points, bands at 6 k-points): 55 s on 32 vCPUs (AMD EPYC).", "r²SCAN single point with independent-particle optics (48 atoms, 24 k-points, 12-point k-mesh for the optics, 394 bands, k·p interpolation between the k-points): 91 s on 16 vCPUs (AMD EPYC).", "r²SCAN single point with independent-particle optics (48 atoms, 24 k-points, 1 k-point for the optics, 118 empty bands): 47 s on 16 vCPUs (AMD EPYC).", "Together these used 66 vCPU-minutes."]}}